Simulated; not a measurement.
{"material": "amorphous Hf₀.₇Sn₀.₃O₂ on Si", "family": "amorphous insulators on silicon, germanium and other cubic channels", "design": {"channel": "Si", "host": "Hf", "guest": "Sn", "share": 0.3, "nitrogen": 0}, "what": "one cell of amorphous Hf₀.₇Sn₀.₃O₂", "formula": "Hf24Sn10O68", "method": "Quenched from the melt with the learned potential PET-MAD, which also gave the vibrations, and relaxed with its cell in r²SCAN (our DFT code). The gap with vibrations is from one snapshot, so its difference from the gap at rest is noisy. A gap is at Γ. It passes over one filled level for every 20 anions, and up to as many empty ones that are spread over fewer than ten atoms. The optical permittivity is from r²SCAN in VASP.", "check_against_measurements": {"summary": "This method failed its check, against internal photoemission from one group on 12 channels and photoemission from seven groups on silicon. Between channels, a change in the insulator's conduction edge over the channel's valence edge was 0.68 eV off (root mean square), where 0.5 was allowed and predicting no change gives 0.70. A change of insulator was 0.69 eV off for electrons, against 0.64, and 0.87 for holes, against 0.92. Without silica, both were about twice as far off as predicting no change. Against internal photoemission, the conduction edges of insulators other than silica lay 0.5 eV too low on silicon, on average, and 0.5 eV too high on germanium. Barriers for holes were 0.7 eV too high on average, and Al₂O₃'s and HfO₂'s on silicon 0.9 to 2.3 eV too high. Nine of the alloy channels weren't compared, SiGe among them. The channel's gap, which the barrier for electrons subtracts, is unchecked, as are the density, the permittivity and the bonds.", "properties": {}}, "caveats": ["By our own rule, a cell is partly crystallised if its cations' strongest Bragg peak is over half a perfect crystal's. Glassy ones have 0.15 to 0.4 of it, and some lie between.", "The hybrid's gaps of these glasses can miss those of real films by about 2 eV either way. Silica's is 9.9 eV against a measured 8.9 (Afanas'ev and Stesmans, 2000)."], "quench_ps": 14.7, "partly_crystallised": true, "density_g_cm3": 7.893, "optical_permittivity_zz": 3.885, "gap_ev": {"r2scan": 3.496, "hse06": 4.547, "dielectric_dependent_pbe0": 5.369, "dielectric_dependent_pbe0_with_vibrations": 5.169}, "cations": {"Hf": {"anions_around": 6.375, "median_bond_angstrom": 2.112}, "Sn": {"anions_around": 5.7, "median_bond_angstrom": 2.051}}, "largest_force_left_ev_angstrom": 0.062, "structure_from_learned_potential": {"lattice_angstrom": [[11.129, 0.0, 0.0], [0.0, 11.129, 0.0], [0.0, 0.0, 11.129]], "sites_fractional": [["Hf", 0.2147, 0.0528, 0.7794], ["Hf", 0.72, 0.5686, 0.087], ["O", 0.0154, 0.3044, 0.0244], ["O", 0.3122, 0.515, 0.0226], ["Sn", 0.6347, 0.2755, 0.5688], ["O", 0.0873, 0.1663, 0.8277], ["O", 0.18, 0.0282, 0.3462], ["Hf", 0.547, 0.1285, 0.33], ["O", 0.3619, 0.9405, 0.0603], ["O", 0.3945, 0.5192, 0.7781], ["Hf", 0.2463, 0.8219, 0.9798], ["O", 0.4099, 0.2494, 0.4068], ["O", 0.6831, 0.6203, 0.2622], ["Sn", 0.1764, 0.9508, 0.5041], ["Sn", 0.2367, 0.1864, 0.2973], ["Hf", 0.8911, 0.5444, 0.6425], ["O", 0.552, 0.5344, 0.0368], ["O", 0.491, 0.1626, 0.6381], ["O", 0.1513, 0.9733, 0.9354], ["O", 0.7409, 0.4291, 0.5762], ["Hf", 0.4059, 0.627, 0.1349], ["O", 0.9593, 0.725, 0.6062], ["O", 0.2455, 0.7198, 0.1493], ["O", 0.4063, 0.6756, 0.3437], ["O", 0.5326, 0.7678, 0.1727], ["O", 0.8842, 0.4076, 0.7785], ["O", 0.1367, 0.4431, 0.8874], ["O", 0.5232, 0.7216, 0.7008], ["Hf", 0.213, 0.4932, 0.7318], ["O", 0.6215, 0.4615, 0.8101], ["Sn", 0.0423, 0.12, 0.9913], ["Hf", 0.9597, 0.4882, 0.9312], ["O", 0.4154, 0.7381, 0.9753], ["Hf", 0.4633, 0.4298, 0.9215], ["Sn", 0.0731, 0.6687, 0.1714], ["O", 0.4292, 0.47, 0.2267], ["O", 0.1142, 0.591, 0.3385], ["O", 0.1164, 0.7997, 0.4245], ["O", 0.7202, 0.9198, 0.0991], ["Sn", 0.0311, 0.7808, 0.7598], ["Hf", 0.6986, 0.7973, 0.7758], ["O", 0.646, 0.167, 0.2004], ["O", 0.7936, 0.4271, 0.9935], ["O", 0.2578, 0.3288, 0.701], ["Hf", 0.4591, 0.4533, 0.3942], ["O", 0.7205, 0.9194, 0.6491], ["O", 0.9132, 0.944, 0.4578], ["O", 0.7973, 0.4451, 0.2109], ["O", 0.0528, 0.5018, 0.1073], ["O", 0.7373, 0.6385, 0.6923], ["Hf", 0.5425, 0.8741, 0.0182], ["O", 0.8952, 0.179, 0.197], ["Hf", 0.9445, 0.3424, 0.1993], ["Hf", 0.74, 0.9637, 0.4857], ["O", 0.2691, 0.6325, 0.6148], ["O", 0.4906, 0.394, 0.5861], ["Hf", 0.8692, 0.8206, 0.0288], ["O", 0.3936, 0.1336, 0.221], ["O", 0.1937, 0.1648, 0.0941], ["Hf", 0.7483, 0.4862, 0.3826], ["O", 0.8796, 0.634, 0.0281], ["O", 0.9397, 0.3754, 0.3787], ["O", 0.8724, 0.5898, 0.4589], ["O", 0.5839, 0.5824, 0.4644], ["O", 0.982, 0.6083, 0.7978], ["O", 0.3209, 0.8369, 0.5327], ["O", 0.0706, 0.48, 0.5982], ["Hf", 0.5493, 0.1098, 0.8133], ["Sn", 0.7696, 0.0929, 0.099], ["Hf", 0.1969, 0.3755, 0.0522], ["O", 0.7001, 0.199, 0.7188], ["O", 0.8777, 0.8357, 0.8437], ["O", 0.2873, 0.4831, 0.4476], ["O", 0.7932, 0.1732, 0.9446], ["O", 0.1964, 0.718, 0.818], ["O", 0.1094, 0.9244, 0.6763], ["O", 0.6193, 0.3494, 0.3873], ["O", 0.5857, 0.9262, 0.8402], ["O", 0.3602, 0.301, 0.0146], ["O", 0.9322, 0.76, 0.2339], ["Hf", 0.5731, 0.5473, 0.6637], ["Hf", 0.2542, 0.6738, 0.4384], ["Hf", 0.1069, 0.4234, 0.4295], ["Sn", 0.3491, 0.7684, 0.7046], ["O", 0.3318, 0.9042, 0.811], ["O", 0.6806, 0.1367, 0.4645], ["O", 0.1848, 0.2621, 0.4603], ["O", 0.0596, 0.7756, 0.0209], ["O", 0.5453, 0.0645, 0.005], ["O", 0.1477, 0.3392, 0.241], ["Hf", 0.5803, 0.7511, 0.3444], ["Hf", 0.7411, 0.3181, 0.8535], ["O", 0.5768, 0.9481, 0.3676], ["O", 0.7409, 0.7921, 0.4224], ["Hf", 0.9298, 0.7671, 0.4229], ["O", 0.6898, 0.7435, 0.9637], ["Sn", 0.3736, 0.1198, 0.0396], ["Sn", 0.3393, 0.2437, 0.5744], ["O", 0.929, 0.9974, 0.0492], ["O", 0.2588, 0.0815, 0.6013], ["O", 0.3674, 0.1263, 0.8508], ["O", 0.5609, 0.2713, 0.8979]]}, "structure_after_r2scan": {"lattice_angstrom": [[10.836, 0.076, -0.066], [0.076, 11.223, 0.337], [-0.066, 0.337, 11.358]], "sites_fractional": [["Hf", 0.2041, 0.0654, 0.7749], ["Hf", 0.725, 0.5597, 0.0916], ["O", 0.0061, 0.3096, 0.0253], ["O", 0.3195, 0.505, 0.0148], ["Sn", 0.6372, 0.2743, 0.5677], ["O", 0.064, 0.1713, 0.8127], ["O", 0.1527, 0.0531, 0.3556], ["Hf", 0.5428, 0.1134, 0.3328], ["O", 0.3595, 0.9369, 0.0573], ["O", 0.3983, 0.5109, 0.7802], ["Hf", 0.2401, 0.8296, 0.971], ["O", 0.4093, 0.2253, 0.4135], ["O", 0.6968, 0.611, 0.2668], ["Sn", 0.1363, 0.9619, 0.5065], ["Sn", 0.2465, 0.1936, 0.3199], ["Hf", 0.8883, 0.5454, 0.6451], ["O", 0.5577, 0.5291, 0.0295], ["O", 0.4913, 0.1659, 0.6449], ["O", 0.1395, 0.9781, 0.9256], ["O", 0.7583, 0.4174, 0.5729], ["Hf", 0.4071, 0.6207, 0.1125], ["O", 0.9696, 0.721, 0.5975], ["O", 0.249, 0.7122, 0.142], ["O", 0.4165, 0.6895, 0.3741], ["O", 0.5306, 0.756, 0.1711], ["O", 0.8933, 0.4098, 0.7816], ["O", 0.1394, 0.4397, 0.885], ["O", 0.5154, 0.7241, 0.7094], ["Hf", 0.2164, 0.4868, 0.7317], ["O", 0.6243, 0.4519, 0.8], ["Sn", 0.0229, 0.1258, 0.9757], ["Hf", 0.96, 0.4909, 0.9343], ["O", 0.4167, 0.743, 0.9646], ["Hf", 0.473, 0.4205, 0.9241], ["Sn", 0.0739, 0.6624, 0.1645], ["O", 0.4355, 0.4894, 0.2373], ["O", 0.1025, 0.609, 0.3438], ["O", 0.1199, 0.8159, 0.4077], ["O", 0.7179, 0.9108, 0.1058], ["Sn", 0.0204, 0.7834, 0.7527], ["Hf", 0.6895, 0.7939, 0.7784], ["O", 0.6433, 0.1567, 0.2045], ["O", 0.7873, 0.4333, 0.9826], ["O", 0.2596, 0.3242, 0.7042], ["Hf", 0.4638, 0.4853, 0.4036], ["O", 0.722, 0.9039, 0.6404], ["O", 0.9344, 0.9425, 0.4666], ["O", 0.799, 0.4273, 0.2065], ["O", 0.0648, 0.4984, 0.1053], ["O", 0.7327, 0.6377, 0.6947], ["Hf", 0.5438, 0.8708, 0.0189], ["O", 0.8921, 0.1655, 0.2017], ["Hf", 0.951, 0.3229, 0.2016], ["Hf", 0.7528, 0.9595, 0.484], ["O", 0.2775, 0.6347, 0.6206], ["O", 0.4865, 0.3974, 0.5807], ["Hf", 0.8684, 0.8191, 0.0286], ["O", 0.3833, 0.1217, 0.2244], ["O", 0.187, 0.1703, 0.0566], ["Hf", 0.7675, 0.4713, 0.3806], ["O", 0.8848, 0.6297, 0.0351], ["O", 0.9429, 0.3714, 0.3752], ["O", 0.8856, 0.5822, 0.4583], ["O", 0.5976, 0.5924, 0.4754], ["O", 0.9761, 0.6119, 0.797], ["O", 0.2957, 0.8493, 0.5429], ["O", 0.0719, 0.4812, 0.6035], ["Hf", 0.5464, 0.1127, 0.8185], ["Sn", 0.764, 0.0843, 0.1023], ["Hf", 0.1996, 0.3651, 0.0479], ["O", 0.7041, 0.1998, 0.7229], ["O", 0.8712, 0.8349, 0.8427], ["O", 0.2837, 0.5001, 0.4482], ["O", 0.814, 0.1737, 0.9532], ["O", 0.1912, 0.7263, 0.8168], ["O", 0.0893, 0.9358, 0.6804], ["O", 0.618, 0.361, 0.3953], ["O", 0.5901, 0.9316, 0.841], ["O", 0.3755, 0.2957, 0.0269], ["O", 0.9328, 0.7589, 0.2231], ["Hf", 0.563, 0.5521, 0.666], ["Hf", 0.2547, 0.6912, 0.4477], ["Hf", 0.0993, 0.4419, 0.4394], ["Sn", 0.3379, 0.7792, 0.7072], ["O", 0.3255, 0.9138, 0.8065], ["O", 0.6756, 0.131, 0.4691], ["O", 0.1869, 0.2847, 0.4635], ["O", 0.0597, 0.7752, 0.0162], ["O", 0.55, 0.0596, 0.0094], ["O", 0.1538, 0.3252, 0.231], ["Hf", 0.5932, 0.7473, 0.3389], ["Hf", 0.7518, 0.3158, 0.849], ["O", 0.5806, 0.9397, 0.3694], ["O", 0.7589, 0.7982, 0.4106], ["Hf", 0.9425, 0.7554, 0.4101], ["O", 0.689, 0.7428, 0.9677], ["Sn", 0.369, 0.1152, 0.0428], ["Sn", 0.3368, 0.245, 0.5767], ["O", 0.9267, 0.9918, 0.0514], ["O", 0.2414, 0.0888, 0.5983], ["O", 0.3627, 0.1304, 0.8544], ["O", 0.5727, 0.2643, 0.9035]]}, "run_times": ["r²SCAN and HSE06 on the channel's crystal in our DFT code (8 atoms): 26 s on 16 vCPUs (Intel Xeon).", "melt, quench and vibrations of the glass with PET-MAD, 6 runs (102 atoms): 1,607 to 2,035 s each on 4 vCPUs (AMD EPYC).", "r²SCAN relaxation of the glass in our DFT code, 6 runs (102 atoms): 215 to 489 s each on 16 vCPUs (AMD EPYC, Intel Xeon).", "levels of the glass in our DFT code, once with HSE06 and twice with dielectric-dependent PBE0, 6 runs (102 atoms): 404 to 1,233 s each on 16 vCPUs (AMD EPYC, Intel Xeon).", "melt and quench of the insulator on the channel with PET-MAD, 10 runs (215 atoms): 944 to 1,228 s each on 16 vCPUs (AMD EPYC).", "r²SCAN relaxation of the stack in our DFT code, 10 runs (215 atoms): 162 to 614 s each on 16 vCPUs (AMD EPYC, Intel Xeon)."]}